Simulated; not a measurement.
{"formula": "CuSe6Br2", "space_group": "P-1", "property": "effective masses", "method": {"name": "r²SCAN+rVV10 without spin–orbit coupling or phonons, as the bare bands' conductivity masses, averaged over each edge's carriers at 300 K", "program": "The DFT code and BoltzTraP2 26.3.1"}, "notes": ["A carrier's mass is the harmonic mean over directions.", "The distance to the next band is the least at one k-point, among the states within 0.1 eV of the edge.", "The moments are held in their order, which a real crystal may have lost at 300 K. Another order, even of nearly the same energy, can halve or double a heavy mass.", "The remaining notes are on the crystal's structure and ground state.", "r²SCAN binds monovalent Cu in halides too weakly against divalent Cu and the metal, by 0.3 to 0.5 eV for each Cu atom in our tests against measurement. So it makes the real CuCl, CuBr and CuI unstable, and halides with less Cu too stable.", "Without a U, the gap in r²SCAN+rVV10 of a compound with moments on an open d shell can be several times too narrow.", "r²SCAN+rVV10 can choose the wrong magnetic order, or give one to a crystal that really has none."], "caution": "Some of these results are doubtful; see the notes after them.", "structure": {"cell": {"a": 4.142, "b": 7.721, "c": 7.976, "alpha": 66.62, "beta": 88.51, "gamma": 83.26}, "sites": [["Cu", "1a", 0, 0, 0], ["Se", "2i", 0.087, 0.5177, 0.7646], ["Se", "2i", 0.1517, 0.7265, 0.2827], ["Se", "2i", 0.1649, 0.2226, 0.4834], ["Br", "2i", 0.4319, 0.8519, 0.8693]], "relaxed_in": "r²SCAN+rVV10", "starting_structure": "a calculated one, made by putting other elements into a structure from the Materials Project or the Crystallography Open Database and relaxing it with the learned potential PET-OMat"}, "values": {"electron_mass_mₑ": 4.2, "electron_masses_by_direction_mₑ": {"at 20° from the normal to the ab plane": 2.6, "at 13° from [1−10]": 3.8, "at 30° from a": 14}, "electron_density_of_states_mass_mₑ": 5.9, "effective_density_of_conduction_states_at_300_K_per_cm3": 3.6e+20, "distance_to_the_next_conduction_band_of_its_spin_eV": 0.99, "hole_mass_mₑ": 3.9, "hole_masses_by_direction_mₑ": {"at 24° from [1−10]": 2.6, "at 15° from the normal to the ab plane": 5.2, "at 14° from [110]": 5.3}, "hole_density_of_states_mass_mₑ": 8.7, "effective_density_of_valence_states_at_300_K_per_cm3": 6.4e+20, "distance_to_the_next_valence_band_of_its_spin_eV": 0.0}, "ground_state": {"method": "r²SCAN+rVV10", "program": "dft", "energy_above_hull_meV_per_atom": 9, "magnetic_order": "antiferromagnetic"}, "notes_on_the_results": {"notes": ["The gap of these bands, 0.48 eV, is well under HSE06's, 1.22, but HSE06 can overstate the gaps of such compounds, so either may be the nearer.", "The magnetic cell is twice as large as the crystal's primitive cell. That folds the bands, so the next band can be the same one, brought from another wavevector."], "on_the_method": {"known_error": "We have no test on magnets or on bands as narrow as its electrons' and holes', whose masses depend strongly on the functional, and whose real carriers often hop as small polarons."}}, "run_times": {"this_property": ["r²SCAN+rVV10 single point with band energies, 6 runs (18 atoms, 96 k-points, spin-polarised): from 24 s (bands at 2 k-points) to 3.0 min (bands at 320 k-points) on 16 vCPUs (Intel Xeon), summing to 10 min.", "BoltzTraP2, band interpolation and Boltzmann transport (18 atoms, 10 bands, 591 irreducible k-points): 10 s on 4 vCPUs (AMD EPYC).", "Together these used 2.7 vCPU-hours."]}}